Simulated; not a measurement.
{"formula": "LaNbO3(TeO3)", "space_group": "P-1", "property": "elastic stiffness", "method": {"name": "r²SCAN, from the stresses under strains of about 1% with the atoms relaxed, at 0 K", "program": "dft", "known_error": "In our tests of r²SCAN on semiconductors and insulators without moments, the bulk modulus was typically 6% from the measured one (167 crystals), and the shear modulus 4%, mostly too high (57)."}, "notes": ["The constants are the independent ones, in Voigt's notation, with x along a and y in the plane of a and b.", "The first three moduli are a polycrystal's, as Hill's means of Reuss's and Voigt's bounds, and they give the sound speeds and the Debye temperature. The hydrostatic bulk modulus is a single crystal's, in the limit of zero pressure. The minimum conductivity is Cahill's estimate of what vibrations alone would carry in the same solid fully disordered, at high temperature, and isn't the crystal's.", "An elastically stable crystal can still have unstable vibrations.", "The values leave out spin–orbit coupling.", "The remaining notes are on the crystal's structure and ground state.", "In a wide-gap oxide of Ti, V, Nb, Ta, Mo or W, the gap in r²SCAN is typically 0 to 15% below the measured edge of absorption, by our tests."], "values": {"bulk_modulus_GPa": 91.9, "shear_modulus_GPa": 42.4, "young_modulus_GPa": 110, "poisson_ratio": 0.3, "elastically_stable": true, "elastic_constants_GPa": {"C11": 145, "C12": 61.0, "C13": 55.1, "C22": 253, "C23": 56.8, "C33": 130, "C44": 38.4, "C55": 34.0, "C66": 38.5, "C14": 5.7, "C15": 2.7, "C16": -7.5, "C24": 5.6, "C25": 2.7, "C26": -6.0, "C34": 7.5, "C35": -5.8, "C36": -7.6, "C45": -0.1, "C46": 9.3, "C56": 7.6}, "density_g_per_cm3": 5.78, "hydrostatic_bulk_modulus_GPa": 86.7, "bulk_modulus_bounds_GPa": [86.7, 97.1], "shear_modulus_bounds_GPa": [39.0, 45.8], "universal_anisotropy_index": 1.0, "bulk_over_shear_modulus": 2.17, "young_moduli_along_x_y_z_GPa": [115, 216, 101], "linear_compressibilities_along_x_y_z_per_TPa": [4.32, 1.83, 5.39], "longitudinal_sound_speed_km_per_s": 5.07, "transverse_sound_speed_km_per_s": 2.71, "mean_sound_speed_km_per_s": 3.03, "debye_temperature_K": 369, "minimum_lattice_thermal_conductivity_W_per_m_K": 0.98}, "structure": {"cell": {"a": 6.81, "b": 7.438, "c": 10.794, "alpha": 79.72, "beta": 76.99, "gamma": 89.75}, "sites": [["La", "2i", 0.1713, 0.2158, 0.1546], ["La", "2i", 0.2608, 0.3601, 0.495], ["Nb", "2i", 0.315, 0.0445, 0.8027], ["Nb", "2i", 0.3261, 0.5402, 0.8003], ["Te", "2i", 0.1696, 0.7012, 0.2003], ["Te", "2i", 0.236, 0.87, 0.4977], ["O", "2i", 0.0004, 0.101, 0.7874], ["O", "2i", 0.0072, 0.4804, 0.8195], ["O", "2i", 0.0319, 0.1787, 0.4043], ["O", "2i", 0.1058, 0.6269, 0.3837], ["O", "2i", 0.2131, 0.7848, 0.8179], ["O", "2i", 0.2493, 0.0663, 0.969], ["O", "2i", 0.3177, 0.4459, 0.9643], ["O", "2i", 0.3185, 0.0419, 0.5895], ["O", "2i", 0.3486, 0.6509, 0.5731], ["O", "2i", 0.3564, 0.3149, 0.7193], ["O", "2i", 0.3956, 0.3897, 0.2583], ["O", "2i", 0.4156, 1.0019, 0.2193]], "relaxed_in": "r²SCAN", "starting_structure": "a measured one from the Crystallography Open Database"}, "ground_state": {"method": "r²SCAN", "program": "dft", "energy_above_hull_meV_per_atom": 0, "magnetic_order": "none"}, "run_times": {"this_property": ["r²SCAN relaxation in a fixed cell for the elastic constants, 13 runs (36 atoms, 40 k-points): from 38 s (4 steps) to 99 s (8 steps) on 16 vCPUs (AMD EPYC), summing to 13 min."]}}